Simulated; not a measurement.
{"formula": "RbWF6", "space_group": "P-1", "property": "Bader charges", "method": {"name": "r²SCAN+U (U = 3 eV on W), with Bader's analysis of the density", "program": "our DFT code", "known_error": "In our tests on over 100 crystals, our DFT code's and VASP's mean charges of an element differed by 0.01 e in the median, and by about 0.3 e at most, in perchlorates, where our DFT code's match a calculation with all the electrons."}, "notes": ["A Bader charge is not an oxidation state: in a salt it's usually smaller, and in an alloy it also counts how the atoms share the space.", "Our own script averages the atoms' charges, and gives any maximum of the density on a bond between two like atoms of a non-metal or metalloid to those atoms.", "The values leave out spin–orbit coupling.", "The remaining notes are on the crystal's structure and ground state.", "The gap in r²SCAN+U may be too narrow, but a U on Mo or W can also open a gap in a crystal that is really a metal.", "The magnetic orders were compared without spin–orbit coupling, which is strong on W, and can change which is lowest.", "r²SCAN+U can choose the wrong magnetic order, or give one to a crystal that really has none.", "A U can give moments to a compound with one d electron that really has none, as it does the metal SrVO₃, and VO₂, whose ions really pair.", "With a U, an order of the d orbitals can distort a crystal far more than it really does."], "caution": "The crystal's structure or ground state is in some doubt; see the notes after the results.", "structure": {"cell": {"a": 4.941, "b": 5.145, "c": 5.175, "alpha": 96.52, "beta": 96.18, "gamma": 97.03}, "sites": [["Rb", "1a", 0, 0, 0], ["W", "1h", 0.5, 0.5, 0.5], ["F", "2i", 0.1877, 0.5821, 0.2939], ["F", "2i", 0.3023, 0.1866, 0.5811], ["F", "2i", 0.4348, 0.7099, 0.8113]], "relaxed_in": "r²SCAN+U (U = 3 eV on W)", "starting_structure": "a calculated one, made by putting other elements into a structure from the Materials Project or the Crystallography Open Database and relaxing it with the learned potential PET-OMat"}, "values": {"mean_charges_e": {"Rb": 0.94, "W": 3.19, "F": -0.69}, "mean_basin_volumes_Å3": {"Rb": 25.5, "W": 9.4, "F": 15.6}}, "ground_state": {"method": "r²SCAN+U", "program": "our DFT code", "energy_above_hull_meV_per_atom": 0, "magnetic_order": "ferromagnetic", "kind_of_order_is_decided_in_this_method": false}, "notes_on_the_results": {"notes": ["The remaining notes are on the crystal's structure and ground state.", "The crystal's relaxation began in space group R-3 with 8 atoms in the primitive cell, and didn't keep that symmetry.", "The magnetic order is undecided, since the lowest states are too close to rank with confidence.", "The gap depends on the order: in r²SCAN+U and on the same k-points, another state, with opposed spins and no net moment, has a gap that is 0.09 eV wider."]}, "run_times": {"this_property": ["Our DFT code, r²SCAN+U single point with Bader charges (8 atoms, 320 k-points, spin-polarised): 36 s on 16 vCPUs (Intel Xeon)."]}}